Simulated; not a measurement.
{"formula": "La6CuZn5", "space_group": "Immm", "property": "Bader charges", "method": {"name": "r²SCAN, with Bader's analysis of the density", "program": "our DFT code", "known_error": "In our tests on over 100 crystals, our DFT code's and VASP's mean charges of an element differed by 0.01 e in the median, and by about 0.3 e at most, in perchlorates, where our DFT code's match a calculation with all the electrons."}, "notes": ["Sites are numbered by element in the order of the structure's list, and are given only where an element's atoms differ by 0.05 e or more.", "A Bader charge is not an oxidation state: in a salt it's usually smaller, and in an alloy it also counts how the atoms share the space.", "Our own script averages the atoms' charges, and gives any maximum of the density on a bond between two like atoms of a non-metal or metalloid to those atoms.", "Electrons between the atoms, as in an electride, count as an atom's unless the density has a maximum there."], "structure": {"cell": {"a": 5.278, "b": 7.492, "c": 15.831}, "sites": [["La", "4g", 0, 0.2436, 0], ["La", "8l", 0, 0.2543, 0.3365], ["Cu", "2b", 0, 0.5, 0.5], ["Zn", "2c", 0.5, 0.5, 0], ["Zn", "4i", 0, 0, 0.1749], ["Zn", "4j", 0.5, 0, 0.3316]], "relaxed_in": "r²SCAN", "starting_structure": "a calculated one from the Alexandria database"}, "values": {"mean_charges_e": {"La": 1.13, "Cu": -1.27, "Zn": -1.1}, "charges_of_unlike_sites_e": {"Zn1": -1.14, "Zn2": -1.12, "Zn3": -1.06}, "mean_basin_volumes_Å3": {"La": 25.5, "Cu": 26.0, "Zn": 26.8}}, "ground_state": {"method": "r²SCAN", "program": "our DFT code", "energy_above_hull_meV_per_atom": 12, "magnetic_order": "none"}, "run_times": {"this_property": ["Our DFT code, r²SCAN single point with Bader charges (12 atoms, 320 k-points): 20 s on 16 vCPUs (AMD EPYC)."]}}